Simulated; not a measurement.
{"formula": "SmRh3C", "space_group": "Pm-3m", "property": "Seebeck coefficient against doping and temperature", "of": {"carriers": "holes"}, "method": {"name": "Boltzmann equation at a constant relaxation time, on HSE06's bands without spin–orbit coupling, as our own script fitted them to its levels and r²SCAN's", "program": "Our DFT code and BoltzTraP2 26.3.1", "known_error": "In our tests on five undoped semimetals at 300 K, it had the wrong sign in two, and missed the measured coefficients by 8 to 79 μV/K, while it gave another, Fe₂VAl, a false gap of about 1 eV. In later tests with our DFT code on ScAs and WSi₂, whose bands overlap by over 1 eV, it had the right signs, and missed their small coefficients by up to 7 μV/K. Our only test on a doped crystal whose bands overlap by over 0.1 eV in r²SCAN was Cu₃SbSe₄, which is really a semiconductor, and there it missed measured coefficients by up to 370 μV/K. Those tests were with spin–orbit coupling."}, "notes": ["Each mass is that of one parabolic band with as many holes and the same conductivity or Seebeck coefficient. Those are of the holes alone, and count the undoped crystal's own among them.", "While one sign of carrier conducts, the coefficient depends on how the relaxation time changes with energy, and not on its length. The second set of values has scattering in proportion to the density of states, which in doped crystals missed measurements by more, nearly always falling short, and sometimes had the wrong sign. Among undoped semimetals it had the measured sign in CoSi, NbP, NbAs, TaAs and ScAs, but on r²SCAN's bands not in Fe₂VAl.", "Doping only moves the Fermi level in the static crystal's bands, which is crude at 10²¹ per cm³. Phonon drag and polarons are left out, and whether the crystal can be so doped or so heated isn't calculated.", "The remaining notes are on the crystal's structure and ground state.", "Sm is calculated as trivalent, with its 4f electrons held in the core, so their moment and levels are left out. Its PAW file is pslibrary's, regenerated with an added f projector that was set by agreement with VASP."], "caution": "Some of these results are doubtful; see the notes after them.", "structure": {"cell": {"a": 4.18}, "sites": [["Sm", "1a", 0, 0, 0], ["Rh", "3c", 0, 0.5, 0.5], ["C", "1b", 0.5, 0.5, 0.5]], "relaxed_in": "r²SCAN", "starting_structure": "a calculated one from the Materials Project"}, "values": {"net_doping_per_cm3": [1e+18, 1e+19, 1e+20, 1e+21], "seebeck_coefficient_microvolt_per_K": {"300 K": [-6, -6, -6, 2], "600 K": [-10, -9, -9, 7], "900 K": [-9, -9, -8, 14]}, "seebeck_coefficient_with_scattering_by_density_of_states_microvolt_per_K": {"300 K": [6, 6, 6, 3], "600 K": [12, 12, 12, -2], "900 K": [14, 14, 13, -6]}, "conductivity_over_relaxation_time_1e18_per_ohm_m_s": {"300 K": [140, 140, 140, 130], "600 K": [140, 140, 140, 130], "900 K": [140, 140, 140, 140]}, "undoped_seebeck_coefficient_microvolt_per_K": {"300 K": -6, "600 K": -10, "900 K": -9}, "undoped_seebeck_coefficient_with_scattering_by_density_of_states_microvolt_per_K": {"300 K": 6, "600 K": 12, "900 K": 14}, "undoped_conductivity_over_relaxation_time_1e18_per_ohm_m_s": {"300 K": 140, "600 K": 140, "900 K": 140}, "undoped_carriers_of_each_sign_per_cm3": {"300 K": 1e+21, "600 K": 1.1e+21, "900 K": 1.1e+21}, "fermi_level_below_the_valence_band_top_eV": {"300 K": [1.77, 1.77, 1.79, 1.95], "600 K": [1.78, 1.78, 1.79, 1.95], "900 K": [1.78, 1.78, 1.8, 1.93]}, "conductivity_mass_in_electron_masses": {"300 K": [0.3, 0.31, 0.31, 0.32], "600 K": [0.31, 0.31, 0.31, 0.33], "900 K": [0.31, 0.31, 0.31, 0.34]}, "seebeck_mass_in_electron_masses": {"300 K": [0.21, 0.21, 0.23, 0.42], "600 K": [0.25, 0.25, 0.26, 0.49], "900 K": [0.31, 0.31, 0.32, 0.56]}, "highest_power_factor_over_relaxation_time_1e10_W_per_m_K2_s": {"300 K": 0.062, "600 K": 0.72, "900 K": 2.8}, "doping_at_that_power_factor_per_cm3": {"300 K": 1e+21, "600 K": 1e+21, "900 K": 1e+21}, "seebeck_coefficient_at_that_power_factor_microvolt_per_K": {"300 K": 2, "600 K": 7, "900 K": 14}, "overlap_of_these_bands_eV": 2.09}, "ground_state": {"method": "r²SCAN", "program": "our DFT code", "energy_above_hull_meV_per_atom": 0, "magnetic_order_without_4f_moments": "none"}, "notes_on_the_results": {"notes": ["The bands are r²SCAN's, corrected by a fit to HSE06's own levels at 78 k-points. Near the edges the fit misses a point that is left out of it by about 19 meV, on average.", "The bands have an overlap of 2.09 eV, against an overlap of 1.73 eV in r²SCAN. A narrow gap or an overlap can change much with the method, and these results with it. The 4f electrons of Sm are held in the core. That leaves out their moments, which would scatter the carriers, and their levels, which may lie in the gap and trap them.", "Within 0.3 eV of their top, the valence bands have maxima at R (one valley). Near the valence band's top the fit misses one of HSE06's own levels by 55 meV, so a valley there may be only the fit's, and the holes' masses and coefficients may be well off. Valleys with a barrier of under 15 meV between them count as one.", "These bands leave out spin–orbit coupling, which our DFT code can't give with the PAW files that we made to hold 4f in the core. It would change the coefficient wherever it splits or moves a band's edge. In VASP's r²SCAN, the bands have an overlap of 1.65 eV with it, and an overlap of 1.73 eV without.", "BoltzTraP2 interpolated the bands from 639 k-points that symmetry leaves distinct, and misses further points in and around the overlap by about 3 meV.", "If the real crystal has a gap, even HSE06 may leave it too narrow or closed, since the structure was relaxed without one, which can move the bonds that set it.", "The undoped crystal's own electrons and holes change the coefficient by 10 μV/K or more up to 10²⁰ per cm³ at 300 K, up to 10²⁰ at 600 K and up to 10²⁰ at 900 K, and the second set's often at heavier doping and lower temperature too. Those values, of which some even have their sign reversed, hang on the overlap, and on giving electrons and holes the same relaxation time.", "The undoped values hang on the overlap, and the coefficient above all on the assumption that electrons and holes have the same relaxation time. At 300, 600 and 900 K the two sets disagree even in its sign, so the bands alone don't settle it.", "The highest power factor is sought among the dopings of 10¹⁷ to 10²¹ per cm³ that give the coefficient the carriers' own sign, and leave the Fermi level within 0.5 eV of the overlap. At 300, 600 and 900 K it is still rising at one of those limits. At 300, 600 and 900 K its coefficient is under 100 μV/K in size, so the carriers' own conduction of heat would leave a poor thermoelectric."]}, "run_times": {"this_property": ["Our DFT code, r²SCAN single point with band energies, 8 runs (5 atoms, 686 k-points): from 6 s (bands at 10 k-points) to 14 s (bands at 243 k-points) on 4 vCPUs (AMD EPYC), summing to 67 s.", "Gaussian-process model of a hybrid's correction to the bands, 4 runs: 2 to 3 s each on 4 vCPUs (AMD EPYC), summing to 10 s.", "Our DFT code, HSE06 single point with band energies, 3 runs (5 atoms, 5×5×5 k-mesh, light settings): from 1.7 min (bands at 20 k-points) to 2.8 min (bands at 28 k-points) on 16 vCPUs (AMD EPYC), summing to 6.5 min.", "BoltzTraP2, band interpolation and Boltzmann transport (5 atoms, 10 bands, 639 irreducible k-points): 33 s on 4 vCPUs (AMD EPYC).", "BoltzTraP2, band interpolation and search for valleys (5 atoms, 10 bands, 639 irreducible k-points): 27 s on 4 vCPUs (AMD EPYC).", "Together these used 1.9 vCPU-hours."]}}